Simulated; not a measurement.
{"formula": "Zn2Sn", "space_group": "Cmcm", "property": "relaxed structure and formation energy", "method": {"name": "r²SCAN", "program": "dft", "known_error": "On alloys and other crystals with few anions or none in our tests, it missed measured formation enthalpies by 0.05 eV per atom and volumes by 1.5% on average. Its competing phases and elements may have used any of our builds. Put on one zero, their energies agreed within 0.13 meV per atom in nine of ten, but about one magnetic run in fifty ended in another state."}, "notes": ["A learned potential took the relaxation's first steps, and DFT finished it. No distortion of lower symmetry was looked for, except any that an order of spins or orbitals brings, so the crystal may be unstable against one.", "The values with spin–orbit coupling rest on a further run, with no atom moved. All the others leave it out.", "The hull is built from a list of measured and predicted phases of these elements, in the same method. Most of those were relaxed by a learned potential and then loosely by DFT, which in a few left the potential's cell as it was.", "The states at the Fermi level are averaged over about 0.1 eV.", "A label such as Zn1 counts that element's sites, in the structure's order.", "The formation energy is relative to hcp Zn and grey Sn.", "r²SCAN puts grey tin, the reference for Sn, about 0.1 eV per atom too far below white tin, the metal (against the real difference in Mehl et al., arXiv:2010.07168). So a metal's formation energy can be about 0.1 eV too high for each Sn atom, as our fit to measured intermetallics also finds, with a wide scatter. That changes its energy above the hull only where elemental Sn is a competing phase."], "values": {"formation_energy_eV_per_atom": 0.124, "energy_above_hull_meV_per_atom": 124, "cohesive_energy_eV_per_atom": 1.94, "band_gap_eV": 0.0, "states_at_fermi_level_per_eV_per_atom": 0.31, "unenhanced_sommerfeld_coefficient_mJ_per_K2_per_mol_of_atoms": 0.72, "density_g_per_cm3": 7.39, "volume_Å3_per_atom": 18.69, "magnetic_order": "none", "formation_energy_with_spin_orbit_eV_per_atom": 0.126, "band_gap_with_spin_orbit_eV": 0.0, "states_at_fermi_level_with_spin_orbit_per_eV_per_atom": 0.31, "dimensions_of_bonding": 3, "is_polar": false, "nearest_neighbours_Å": {"Zn–Zn": 2.67, "Zn–Sn": 2.79}, "neighbours": {"Zn1": "8 Zn (4 at 2.67, 2 at 2.73 and 2 at 3.27 Å) and 4 Sn at 3.06 Å [distorted cuboctahedron]", "Zn2": "6 Zn (4 at 2.67 and 2 at 3.27 Å) and 4 Sn (2 at 2.79 and 2 at 2.96 Å)", "Sn": "8 Zn (2 at 2.79, 2 at 2.96 and 4 at 3.06 Å) and 2 Sn at 3.27 Å"}, "lowest_mixture_of_other_formulas": [{"formula": "Zn", "share_of_atoms": 0.667}, {"formula": "Sn", "share_of_atoms": 0.333}], "energy_above_that_mixture_meV_per_atom": 124}, "structure": {"cell": {"a": 3.274, "b": 12.55, "c": 5.458}, "sites": [["Zn", "4a", 0, 0, 0], ["Zn", "4c", 0, 0.3716, 0.25], ["Sn", "4c", 0, 0.6748, 0.25]], "relaxed_in": "r²SCAN", "before_relaxation": {"source": "a calculated one from the Alexandria database", "space_group": "Cmcm", "cell": {"a": 3.354, "b": 12.865, "c": 5.431}, "sites": [["Zn", "4a", 0, 0, 0], ["Zn", "4c", 0, 0.3729, 0.25], ["Sn", "4c", 0, 0.6768, 0.25]]}}, "notes_on_the_results": {"notes": ["Another structure of this formula, one built by analogy with a form of Mg₂Sn, in space group Fm-3m, lies 32 meV per atom above the crystal.", "No lower state came from starting with parallel spins."]}, "run_times": {"relaxation_and_ground_state": ["The learned potential PET-MAD, first guess at the structure, which DFT may not use (6 atoms): 10 s on 4 vCPUs (AMD EPYC).", "r²SCAN single point, 5 runs (6 atoms): from 8 s (360 k-points, light settings) to 14 s (756 k-points) on 4 vCPUs (AMD EPYC), summing to 57 s.", "r²SCAN relaxation (6 atoms, 360 k-points, 8 steps): 24 s on 4 vCPUs (AMD EPYC).", "r²SCAN relaxation (6 atoms, 756 k-points, 9 steps): 16 s on 16 vCPUs (AMD EPYC).", "r²SCAN single point with band energies (6 atoms, 384 k-points, bands at 330 k-points): 7 s on 16 vCPUs (AMD EPYC).", "r²SCAN single point with density of states (6 atoms, 162 k-points, 1,296-point k-mesh for the density of states): 10 s on 4 vCPUs (AMD EPYC).", "r²SCAN+SOC single point with density of states (6 atoms, 162 k-points, 1,296-point k-mesh for the density of states): 26 s on 16 vCPUs (AMD EPYC).", "Together these used 20 vCPU-minutes."]}}